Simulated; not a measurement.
{"formula": "NaNiIrO4", "space_group": "Imma", "property": "magnetic ordering temperature, exchange couplings and magnons", "method": {"name": "r²SCAN linear response, with a classical Monte Carlo", "program": "The DFT code and UppASD 6.0.2", "known_error": "On insulators it came within a fifth of the measured ordering temperature for 10 of 16 in our first test, but within a quarter for only 3 of 11 in a second, where it gave 0.5 to 5 times the measured one."}, "notes": ["The spins are turned slightly, with all the electrons free to relax, and the energy is mapped on E = −Σ J e·e over pairs of unit vectors, so a positive J favours parallel spins.", "The response is on a k-mesh of 512 points, with 152 empty bands and a smearing of 0.1 eV.", "The response leaves out the U with which the crystal was relaxed.", "The Curie–Weiss temperature is much rougher than an ordering temperature, and can have the wrong sign where couplings compete.", "An element's sites are numbered as they come in the structure.", "The values leave out spin–orbit coupling.", "The remaining notes are on the crystal's structure and ground state.", "The ground state's two gaps alone don't show whether spin–orbit coupling has inverted the bands.", "With spin–orbit coupling a gap in r²SCAN+U is usually too narrow, unless the bands are inverted, so it needn't be nearer the real one than the gap without.", "The magnetic orders were compared without spin–orbit coupling, which is strong on Ir, and can change which is lowest.", "r²SCAN+U can choose the wrong magnetic order, or give one to a crystal that really has none."], "caution": "The crystal's structure or ground state is in some doubt; see the notes after the results.", "values": {"curie_temperature_K": null}, "structure": {"cell": {"a": 6.151, "b": 6.295, "c": 8.632}, "sites": [["Na", "4e", 0, 0.25, 0.6374], ["Ni", "4c", 0.25, 0.25, 0.25], ["Ir", "4a", 0, 0, 0], ["O", "8h", 0, 0.0407, 0.2206], ["O", "8i", 0.2041, 0.25, 0.003]], "relaxed_in": "r²SCAN+U (U = 2.4 eV on Ni)", "starting_structure": "a calculated one from the Alexandria database"}, "ground_state": {"method": "r²SCAN+U", "program": "dft", "energy_above_hull_meV_per_atom": 36, "magnetic_order": "ferrimagnetic"}, "notes_on_the_results": {"notes": ["Since this calculation closes the gap, none of the figures below is given as a value.", "In this calculation it is a metal, although the ground state has a gap, so what follows are a metal's couplings and may be far from the insulator's. Its spins are Ni 1.61 and Ir 1.61 μB, with what they induce around them. The moment on O1 (0.15 μB) counts as induced, and not as a spin.", "The chief couplings in meV, each with the first atom's number of such neighbours and how their spins lie: Ni–Ni +1.8 (2 at 3.08 Å, parallel), −1.4 (4 at 5.34 Å, parallel); Ni–Ir −22.4 (4 at 3.08 Å, opposed); Ir–Ir +19.7 (2 at 3.15 Å, parallel), −4.1 (4 at 5.30 Å, parallel), +5.5 (4 at 6.16 Å, parallel), −0.5 (6 at 6.16 Å, parallel). They are chosen by strength, number and nearness, and the strongest left out is Ir–Ir −1.4 (2 at 6.29 Å, parallel).", "All of one atom's couplings add up to: Ni +95.6, Ir +133 meV. In such a sum each counts as positive where it favours this order. The model fades them out between 7 and 14 Å, and each sum is of the faded ones, though the chief couplings are given whole. In the model, parallel spins lie 92 meV per spin above this order, with the structure held.", "In the model this order is stable against every small turn, so no spiral, canting or other order lies lower.", "In a classical Monte Carlo (UppASD) it orders at 295 K, against 450 K in mean field. The Curie–Weiss temperature is −272 K.", "Magnons, by UppASD's linear spin-wave theory without anisotropy: their band is 261 meV wide, and long waves travel at 41 km/s in the fastest direction and 31 in the slowest. The higher magnons would be broadened by the electrons' spin flips.", "The remaining notes are on the crystal's structure and ground state.", "The crystal has moments on Ir, which has no U, and in our tests on such compounds the gap in r²SCAN+U was typically a third of HSE06's."]}, "run_times": {"this_property": ["r²SCAN single point (14 atoms, 108 k-points, spin-polarised, light settings): 31 s on 4 vCPUs (Intel Xeon).", "r²SCAN single point with exchange couplings (14 atoms, 8×8×8 k-mesh, spin-polarised): 34 min on 16 vCPUs (AMD EPYC).", "UppASD, classical Heisenberg Monte Carlo temperature scan with the model's ground state and spin waves (4 spins and 556 couplings per cell, supercells of some thousands of spins): 34 s on 16 vCPUs (AMD EPYC).", "Together these used 9.1 vCPU-hours."]}}